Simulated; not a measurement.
{"formula": "Ca2PtZn5", "space_group": "Cmcm", "property": "electric field gradients and quadrupole couplings", "method": {"name": "r²SCAN", "program": "dft", "known_error": "These runs use's own PAW data, which differ from the ground state's."}, "notes": ["The gradients are for atoms at rest. Vzz is the tensor's principal value of largest size. A coupling is the size of eQVzz/h, for the isotope's tabulated quadrupole moment Q (Stone, IAEA, INDC(NDS)-0833, 2021). A site's number counts its element's sites in the structure's order.", "Spin–orbit coupling is left out, which can move the gradients at and beside Pt. In our tests it moved some heavy elements' by next to nothing, and Bi's in Bi₂Se₃ by over half.", "We haven't compared a gradient at Pt with measurement, so the known error doesn't cover it."], "caution": "Some of these results are doubtful; see the notes after them.", "structure": {"cell": {"a": 4.317, "b": 15.892, "c": 8.925}, "sites": [["Ca", "4a", 0, 0, 0], ["Ca", "4c", 0, 0.1914, 0.25], ["Pt", "4c", 0, 0.5581, 0.25], ["Zn", "4c", 0, 0.3986, 0.25], ["Zn", "8f", 0, 0.188, 0.6109], ["Zn", "8f", 0, 0.3476, 0.5196]], "relaxed_in": "r²SCAN", "starting_structure": "a calculated one from the Alexandria database"}, "values": {"sites": {"Ca1": {"Vzz_1e21_V_per_m2": 1.27, "asymmetry": 0.17, "isotope": "43Ca", "quadrupole_coupling_size_MHz": 1.25, "highest_NQR_line_MHz": 0.268}, "Ca2": {"Vzz_1e21_V_per_m2": -2.02, "asymmetry": 0.19, "isotope": "43Ca", "quadrupole_coupling_size_MHz": 1.99, "highest_NQR_line_MHz": 0.425}, "Pt": {"Vzz_1e21_V_per_m2": 22.5, "asymmetry": 0.45, "Vzz_axis": "along a"}, "Zn1": {"Vzz_1e21_V_per_m2": 3.44, "asymmetry": 0.94, "isotope": "67Zn", "quadrupole_coupling_size_MHz": 10.1, "highest_NQR_line_MHz": 2.71}, "Zn2": {"Vzz_1e21_V_per_m2": 3.85, "asymmetry": 0.08, "isotope": "67Zn", "quadrupole_coupling_size_MHz": 11.4, "highest_NQR_line_MHz": 3.4}, "Zn3": {"Vzz_1e21_V_per_m2": 3.64, "asymmetry": 0.53, "isotope": "67Zn", "quadrupole_coupling_size_MHz": 10.7, "highest_NQR_line_MHz": 3.07}}}, "ground_state": {"method": "r²SCAN", "program": "dft", "energy_above_hull_meV_per_atom": 61, "magnetic_order": "none"}, "notes_on_the_results": {"notes": ["By Löwdin's projections in the DFT code, Pt's d orbitals hold 9.34 electrons, and dxy + dx²−y² − (dxz + dyz)/2 − dz² is −0.04, with z along the axis of Vzz. These counts move charge from anions to cations, so they compare only between sites with like neighbours, and to about 0.03 electron. A positive imbalance makes Vzz more positive, but uneven p orbitals, which aren't counted, often outweigh it.", "The gradient at Pt is what is left of large parts that cancel.", "At Ca1, Ca2, Zn1, Zn2 and Zn3, a coarser mesh of k-points may change the gradient by up to a quarter, or by 0.04 × 10²¹ V/m² where it is small.", "Where the asymmetry is near 1, Vzz's sign and axis say little."]}, "run_times": {"this_property": ["r²SCAN single point with electric field gradients (16 atoms, 600 k-points): 2.2 min on 4 vCPUs (Intel Xeon).", "r²SCAN single point with electric field gradients on a coarser k-mesh as a check (16 atoms, 288 k-points): 47 s on 4 vCPUs (Intel Xeon).", "r²SCAN single point (16 atoms, 288 k-points): 26 s on 16 vCPUs (AMD EPYC).", "Together these used 19 vCPU-minutes."]}}